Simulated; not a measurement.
{"formula": "Sr3GaSb3", "space_group": "P2_1/c", "property": "relaxed structure and formation energy", "method": {"name": "r²SCAN+rVV10", "program": "dft", "known_error": "On compounds with a large volume per atom in our tests, it missed measured formation enthalpies by 0.06 eV per atom and volumes by 1.7% on average. Its competing phases and elements may have used any of our builds. Put on one zero, their energies agreed within 0.13 meV per atom in nine of ten, but about one magnetic run in fifty ended in another state."}, "notes": ["A learned potential took the relaxation's first steps, and DFT finished it. No distortion of lower symmetry was looked for, except any that an order of spins or orbitals brings, so the crystal may be unstable against one.", "The values with spin–orbit coupling rest on a further run, with no atom moved. All the others leave it out.", "The hull is built from a list of measured and predicted phases of these elements, in the same method. Most of those were relaxed by a learned potential and then loosely by DFT, which in a few left the potential's cell as it was.", "A label such as Sr1 counts that element's sites, in the structure's order.", "Without spin–orbit coupling, a narrow gap in r²SCAN+rVV10 of a compound of Sb, Te, Hg or Tl can be too wide as well as too narrow.", "With spin–orbit coupling a gap in r²SCAN+rVV10 is usually too narrow, so it needn't be nearer the real one than the gap without."], "caution": "Some of these results are doubtful; see the notes after them.", "structure": {"cell": {"a": 11.739, "b": 14.505, "c": 13.486, "beta": 124.99}, "sites": [["Sr", "4e", 0.079, 0.0674, 0.1644], ["Sr", "4e", 0.1366, 0.7496, 0.6588], ["Sr", "4e", 0.139, 0.0711, 0.6817], ["Sr", "4e", 0.3517, 0.5756, 0.0242], ["Sr", "4e", 0.381, 0.5953, 0.5382], ["Sr", "4e", 0.4029, 0.2174, 0.5906], ["Ga", "4e", 0.1289, 0.2451, 0.3215], ["Ga", "4e", 0.3717, 0.0909, 0.1885], ["Sb", "4e", 0.1101, 0.7414, 0.8996], ["Sb", "4e", 0.1147, 0.0905, 0.426], ["Sb", "4e", 0.1547, 0.0994, 0.9492], ["Sb", "4e", 0.3513, 0.5673, 0.7747], ["Sb", "4e", 0.3659, 0.2377, 0.3197], ["Sb", "4e", 0.3913, 0.5931, 0.2959]], "relaxed_in": "r²SCAN+rVV10", "before_relaxation": {"source": "a measured one from the Crystallography Open Database", "space_group": "P2_1/c", "cell": {"a": 11.749, "b": 14.509, "c": 13.485, "beta": 124.95}, "sites": [["Sr", "4e", 0.0772, 0.0665, 0.1638], ["Sr", "4e", 0.137, 0.7498, 0.6579], ["Sr", "4e", 0.1395, 0.0708, 0.6817], ["Sr", "4e", 0.3504, 0.5758, 0.023], ["Sr", "4e", 0.3813, 0.5956, 0.5378], ["Sr", "4e", 0.4041, 0.2164, 0.5915], ["Ga", "4e", 0.1292, 0.245, 0.3219], ["Ga", "4e", 0.3719, 0.0911, 0.1888], ["Sb", "4e", 0.1099, 0.7413, 0.8988], ["Sb", "4e", 0.1148, 0.0908, 0.4263], ["Sb", "4e", 0.1556, 0.0999, 0.9498], ["Sb", "4e", 0.3504, 0.5671, 0.7739], ["Sb", "4e", 0.3658, 0.2372, 0.3199], ["Sb", "4e", 0.3911, 0.5936, 0.2954]]}}, "values": {"formation_energy_eV_per_atom": -1.065, "energy_above_hull_meV_per_atom": 0, "cohesive_energy_eV_per_atom": 3.53, "band_gap_eV": 0.55, "gap_is_direct": false, "least_direct_gap_eV": 0.63, "density_g_per_cm3": 4.93, "volume_Å3_per_atom": 33.59, "magnetic_order": "none", "formation_energy_with_spin_orbit_eV_per_atom": -1.066, "band_gap_with_spin_orbit_eV": 0.38, "least_direct_gap_with_spin_orbit_eV": 0.47, "dimensions_of_bonding": 3, "is_polar": false, "nearest_neighbours_Å": {"Ga–Sb": 2.65, "Sr–Ga": 3.17, "Sr–Sb": 3.22}, "neighbours": {"Sr1 and Sr6": "2 Ga at 3.17 to 3.28 Å and 6 Sb at 3.22 to 3.71 Å", "Sr2": "1 Ga at 3.28 Å and 6 Sb at 3.33 to 3.59 Å", "Sr3 and Sr4": "6 Sb at 3.30 to 3.60 Å and 1 Ga at 3.31 to 3.34 Å", "Sr5": "6 Sb at 3.34 to 3.58 Å and 1 Ga at 3.42 Å", "Ga1 and Ga2": "4 Sb at 2.65 to 2.80 Å and 4 Sr at 3.17 to 3.42 Å", "Sb1, Sb2, Sb4 and Sb6": "1 Ga at 2.65 to 2.70 Å and 6 Sr at 3.22 to 3.60 Å", "Sb3 and Sb5": "2 Ga at 2.74 to 2.80 Å (115 to 118° apart) and 6 Sr at 3.30 to 3.71 Å"}, "lowest_mixture_of_other_formulas": [{"formula": "Sr5Ga2Sb6", "space_group": "Pbam", "share_of_atoms": 0.58, "formation_energy_eV_per_atom": -0.966, "structure_is_by_analogy": true}, {"formula": "Sr11GaSb9", "space_group": "Iba2", "share_of_atoms": 0.375, "formation_energy_eV_per_atom": -1.215, "structure_is_by_analogy": true}, {"formula": "SrGa4", "space_group": "I4/mmm", "share_of_atoms": 0.045, "formation_energy_eV_per_atom": -0.492, "structure_is_from": "the Materials Project"}], "energy_above_that_mixture_meV_per_atom": -27}, "measured": ["Measured at an unlisted temperature: a = 11.749 Å, b = 14.509 Å, c = 13.485 Å and β = 124.95° (Zeitschrift für Naturforschung B 42, 1268, 1987; COD 7222863). The relaxed volume is 0.1% smaller. In the measured cell, the relaxed fractional coordinates put every atom within 0.03 Å of its measured place.", "The measured thermal conductivity of the lattice is 1.1 W/(m K), at 308 K (quoted on the web site rsc.org).", "Measured: density 4.92 g/cm³ (theoretical density from unit cell).", "Measured: density 4.92 g/cm³ (monoclinic, from X-ray cell).", "Measured: volume 33.64 Å³/atom (diffraction)."], "notes_on_the_results": {"notes": ["With a gap as narrow as this crystal's, r²SCAN+rVV10 can put the wrong valley lowest, as it does in Ge.", "The formation energy is relative to fcc Sr (ferromagnetic in r²SCAN+rVV10, unlike the real metal; the moments lower that metal by about 8 meV per Sr atom), α-Ga and rhombohedral Sb.", "Another structure of this formula, one built by analogy with a form of Sr₃AlSb₃, in space group Cmce, lies 5 meV per atom above the crystal, which counts as a tie, and has nearly the same volume.", "The relaxed crystal is itself among the listed phases, one from the Materials Project, and the Materials Project or the COD lists a sample in its space group.", "No moments survive from a start with parallel spins.", "The band gap is indirect, from Γ to a point near k = (0, 0.36, 0). At their nearest, the two edges' k-points lie 0.15 Å⁻¹ apart. The least direct gap lies at a point near k = (0, 0.14, 0). Here k is in the reciprocal axes of the conventional cell.", "Its band edges weren't searched for again with spin–orbit coupling, so its gap with that may be too wide."]}, "run_times": {"relaxation_and_ground_state": ["The learned potential PET-MAD, first guess at the structure, which DFT may not use (56 atoms): 10 s on 4 vCPUs (AMD EPYC).", "r²SCAN+rVV10 single point, 2 runs (56 atoms): 18 s (8 k-points) and 63 s (6 k-points, spin-polarised) on 16 vCPUs.", "r²SCAN+rVV10 single point (56 atoms, 24 k-points): 2.9 min on 4 vCPUs (Intel Xeon 6975P-C).", "r²SCAN+rVV10 relaxation (56 atoms, 12 k-points, 5 steps): 4.3 min on 16 vCPUs (Intel Xeon).", "r²SCAN+rVV10 single point with band energies (56 atoms, 16 k-points, bands at 54 k-points): 5.7 min on 16 vCPUs (Intel Xeon).", "r²SCAN+rVV10 single point with band energies, 2 runs (56 atoms, 16 k-points): 4 s (bands at 11 k-points) and 4 s (bands at 16 k-points) on one H100 GPU.", "r²SCAN+rVV10+SOC single point with band energies (56 atoms, 8 k-points, bands at 15 k-points): 3.6 min on 16 vCPUs (AMD EPYC).", "Together these used 4.2 vCPU-hours and 8 s of an H100."]}}